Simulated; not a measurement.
{"material": "amorphous Al₃₉Zn₃₅In₂₆ oxide", "family": "amorphous oxide semiconductors", "design": {"base": "In", "second": "Al", "second_percent": 39, "third": "Zn", "third_percent": 35, "fourth": null, "fourth_percent": 0}, "nominal_atomic_percent": {"Al": 16.77, "In": 11.18, "O": 56.99, "Zn": 15.05}, "method": "One cell of this glass, which learned potentials quenched from the melt and DFT then relaxed. One cell's values scatter about the glass's. Springs kept the hot anions from pairing. So fast a quench leaves more disorder than a real glass has, and the composition may really crystallise or unmix. VASP then calculated the cells in r²SCAN+rVV10 at one k-point, without spin. A learned potential proposes how the ions follow a strain or a field, and directions in which it slides are pinned. That can leave one cell's modulus a fifth too high. The moduli are Voigt's averages, an upper bound. Neighbours are counted within 1.32 times the cation's usual distance to its three nearest anions, and their means are over the cations. The mean bond length averages each kind of bond's median. The formation energy is from the elements' crystals and molecules, with no correction. The electrons' responses are plain r²SCAN's. The spectrum is of independent electrons on a finer mesh, with the empty bands raised by HSE06's shift. Tauc's line is fitted where α is 30,000 to 200,000 per cm, and no gap is given where it ends well below the cells' lowest transitions. The index is at 633 nm, from ε∞ in a finite field, with that spectrum's dispersion.", "check_against_measurements": {"summary": "Against measurements on dense films and bulk glasses of oxides and oxynitrides, this method's mean error, and its root-mean-square error in a change, were: density 1% low and 5% (45 cases); Young's modulus 18% low and 21% (29 cases); index 1% high and 3% (34 cases); dielectric constant κ 3% low and 37% (76 cases); Tauc gap 13% low and 23% (31 cases, and 1 with no value). Over amorphous materials of all sorts, they were 1% high and 2% for 50 bond lengths, and 1% high and 13% for 53 coordination numbers. No formation energy or thermal conductivity was compared.", "properties": {"density": {"bar": "met", "least_change_taken_as_resolved": "12%"}, "Young's modulus": {"bar": "missed, with an error in a change of 21% (23% among films), against a bar of 11% and 64% for predicting no change", "least_change_taken_as_resolved": "26%"}, "refractive index": {"bar": "missed, with an error in a change of 4.1% among films, against a bar of 3.5% and 19% for predicting no change", "least_change_taken_as_resolved": "7%"}, "dielectric constant κ": {"bar": "missed, with an error in a change of 37% (45% among films), against a bar of 15% and 90% for predicting no change", "least_change_taken_as_resolved": "57%"}, "mean bond length": {"bar": "missed, with an error in a change of 2.7% among films, against a bar of 2% and 22% for predicting no change", "least_change_taken_as_resolved": "4%"}, "mean coordination number": {"bar": "missed, with an error in a change of 13% (15% among films), against a bar of 10% and 69% for predicting no change", "least_change_taken_as_resolved": "17%"}}}, "atoms_in_the_cell": {"Al": 16, "In": 12, "O": 57, "Zn": 15}, "density_g_per_cm3": 5.269, "youngs_modulus_gpa": 117.869, "mean_coordination": 4.767, "mean_bond_length_angstrom": 1.976, "formation_energy_ev_per_atom": -2.28, "static_dielectric_constant": 12.419, "refractive_index": 1.93, "bulk_modulus_gpa": 112.226, "shear_modulus_gpa": 44.48, "electronic_dielectric_constant": 3.592, "hse06_gap_between_levels_at_gamma_ev": 3.127, "failures": [], "structure_from_the_learned_potential": {"cubic_cell_side_angstrom": 10.537, "positions_angstrom": {"Al": [[4.702, 0.36, 8.737], [4.047, 0.194, 0.888], [7.543, 6.802, 2.445], [0.421, 3.632, 9.769], [7.2, 6.047, 6.883], [7.561, 1.932, 4.357], [1.546, 7.142, 7.776], [2.041, 4.276, 4.225], [10.358, 5.545, 6.03], [2.203, 7.202, 4.899], [0.882, 0.959, 0.831], [3.452, 5.831, 9.253], [5.422, 10.358, 3.65], [3.862, 4.822, 1.75], [4.823, 7.596, 3.559], [4.458, 1.79, 5.758]], "In": [[7.545, 0.716, 6.944], [4.89, 7.908, 0.725], [9.583, 3.746, 2.056], [10.259, 1.01, 4.958], [1.799, 9.331, 2.599], [7.682, 8.625, 4.737], [4.869, 8.564, 6.98], [6.412, 2.435, 1.529], [4.206, 5.122, 6.345], [6.364, 5.212, 10.13], [7.444, 9.672, 9.797], [1.978, 9.949, 6.422]], "O": [[4.688, 4.406, 8.784], [7.248, 2.349, 8.292], [7.693, 5.438, 8.51], [6.812, 6.795, 0.895], [3.101, 9.175, 0.827], [5.01, 0.996, 2.195], [0.21, 2.568, 0.678], [5.376, 9.833, 10.332], [1.147, 10.112, 4.468], [3.341, 3.195, 5.611], [0.469, 6.866, 4.983], [0.723, 7.557, 1.883], [8.634, 5.128, 5.949], [2.386, 0.837, 1.787], [8.647, 5.493, 2.898], [3.035, 5.698, 4.699], [2.688, 5.685, 7.652], [8.904, 10.028, 5.71], [7.892, 3.671, 0.618], [3.194, 3.703, 2.939], [6.458, 6.713, 3.892], [8.866, 10.492, 8.428], [10.386, 5.172, 10.438], [6.148, 10.008, 7.944], [4.442, 1.649, 7.502], [5.512, 6.705, 6.802], [3.098, 8.204, 3.81], [10.444, 10.266, 1.698], [0.744, 4.636, 2.994], [6.859, 3.224, 3.412], [6.234, 4.452, 6.198], [4.11, 1.358, 10.102], [2.092, 7.248, 9.49], [5.539, 8.993, 4.98], [9.243, 1.923, 3.278], [7.201, 0.272, 3.614], [0.729, 8.812, 7.725], [8.891, 8.138, 9.98], [8.679, 2.199, 5.781], [5.357, 8.945, 2.523], [2.856, 5.071, 0.286], [7.744, 0.845, 0.585], [2.701, 7.91, 6.424], [9.813, 2.876, 8.644], [4.873, 6.818, 9.559], [5.13, 3.935, 0.881], [4.315, 6.43, 2.249], [0.855, 4.143, 5.64], [1.142, 0.314, 9.788], [8.502, 8.264, 2.787], [7.99, 7.662, 6.61], [3.947, 0.622, 4.537], [6.19, 1.609, 5.523], [1.88, 3.272, 8.904], [0.023, 6.208, 7.647], [3.466, 9.767, 8.066], [0.988, 1.251, 6.695]], "Zn": [[8.634, 0.254, 2.252], [1.809, 3.097, 7.01], [7.223, 4.83, 4.411], [8.373, 2.265, 9.868], [9.31, 6.327, 9.235], [2.09, 9.213, 9.564], [9.395, 8.79, 7.355], [0.021, 0.967, 8.403], [5.709, 3.194, 7.691], [1.317, 6.281, 0.562], [3.392, 1.856, 3.105], [10.392, 6.384, 3.192], [9.721, 8.487, 1.109], [8.574, 3.564, 7.251], [3.565, 3.13, 9.796]]}}, "structure_relaxed_by_dft": {"cubic_cell_side_angstrom": 10.528, "positions_angstrom": {"Al": [[4.698, 0.363, 8.737], [4.054, 0.193, 0.899], [7.536, 6.803, 2.436], [0.412, 3.635, 9.762], [7.2, 6.04, 6.87], [7.552, 1.928, 4.349], [1.548, 7.141, 7.762], [2.04, 4.271, 4.225], [10.344, 5.537, 6.019], [2.207, 7.2, 4.893], [0.877, 0.962, 0.829], [3.449, 5.835, 9.238], [5.411, 10.343, 3.668], [3.859, 4.812, 1.753], [4.817, 7.587, 3.563], [4.443, 1.784, 5.761]], "In": [[7.542, 0.711, 6.934], [4.879, 7.898, 0.721], [9.56, 3.744, 2.055], [10.257, 1.03, 4.96], [1.788, 9.322, 2.591], [7.678, 8.63, 4.739], [4.88, 8.538, 7.009], [6.398, 2.419, 1.515], [4.207, 5.104, 6.339], [6.361, 5.199, 10.12], [7.438, 9.668, 9.791], [2.006, 9.948, 6.391]], "O": [[4.682, 4.41, 8.784], [7.238, 2.327, 8.297], [7.684, 5.425, 8.497], [6.802, 6.788, 0.885], [3.098, 9.169, 0.833], [4.998, 0.99, 2.224], [0.19, 2.566, 0.672], [5.375, 9.817, 10.327], [1.135, 10.107, 4.453], [3.328, 3.186, 5.598], [0.474, 6.856, 4.979], [0.726, 7.551, 1.876], [8.619, 5.14, 5.933], [2.382, 0.84, 1.78], [8.641, 5.495, 2.876], [3.034, 5.694, 4.694], [2.685, 5.675, 7.638], [8.912, 10.023, 5.711], [7.878, 3.665, 0.605], [3.193, 3.693, 2.941], [6.455, 6.713, 3.883], [8.86, 10.491, 8.43], [10.37, 5.169, 10.439], [6.145, 10.009, 7.945], [4.434, 1.65, 7.503], [5.515, 6.687, 6.757], [3.094, 8.201, 3.801], [10.432, 10.25, 1.682], [0.743, 4.62, 2.988], [6.855, 3.217, 3.395], [6.233, 4.431, 6.197], [4.151, 1.37, 10.114], [2.098, 7.241, 9.474], [5.531, 8.982, 4.991], [9.231, 1.923, 3.274], [7.197, 0.258, 3.628], [0.744, 8.817, 7.709], [8.876, 8.127, 9.954], [8.663, 2.2, 5.776], [5.353, 8.936, 2.526], [2.869, 5.074, 0.283], [7.726, 0.839, 0.592], [2.706, 7.899, 6.42], [9.806, 2.886, 8.623], [4.87, 6.838, 9.518], [5.125, 3.928, 0.884], [4.31, 6.421, 2.249], [0.845, 4.133, 5.628], [1.157, 0.332, 9.777], [8.495, 8.269, 2.775], [7.976, 7.666, 6.615], [3.915, 0.598, 4.561], [6.17, 1.599, 5.505], [1.878, 3.279, 8.912], [0.026, 6.201, 7.635], [3.465, 9.763, 8.06], [1.002, 1.252, 6.684]], "Zn": [[8.622, 0.235, 2.259], [1.796, 3.106, 7.018], [7.199, 4.822, 4.396], [8.384, 2.25, 9.863], [9.299, 6.312, 9.221], [2.082, 9.21, 9.55], [9.396, 8.783, 7.356], [0.028, 0.967, 8.387], [5.704, 3.186, 7.709], [1.324, 6.275, 0.56], [3.367, 1.843, 3.118], [10.382, 6.381, 3.18], [9.714, 8.476, 1.088], [8.549, 3.569, 7.248], [3.559, 3.126, 9.807]]}}, "run_times": ["melt and quench on the learned potential PET-MAD-S 1.6, 6 runs (100 atoms): 3,925 to 9,068 s each on 4 vCPUs (AMD EPYC, Intel Xeon).", "r²SCAN+rVV10 relaxation in VASP, 6 runs (100 atoms): 503 to 1,659 s each on 16 vCPUs (AMD EPYC, Intel Xeon).", "r²SCAN response to a field in VASP, 4 runs (100 atoms): 1,239 to 2,179 s each on 16 vCPUs (AMD EPYC, Intel Xeon).", "r²SCAN+rVV10 force constants in VASP, 4 runs (100 atoms): 1,021 to 1,356 s each on 16 vCPUs (Intel Xeon).", "r²SCAN+rVV10 elastic constants in VASP, 6 runs (100 atoms): 1,748 to 3,411 s each on 16 vCPUs (AMD EPYC, Intel Xeon).", "HSE06 levels in VASP, 4 runs (100 atoms): 156 to 264 s each on 16 vCPUs (AMD EPYC, Intel Xeon).", "r²SCAN optical spectrum in VASP, 4 runs (100 atoms): 1,050 to 2,049 s each on 16 vCPUs (AMD EPYC, Intel Xeon)."]}